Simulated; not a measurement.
{"material": "Tm on ZnSe(110)", "family": "semiconductors under one contact", "design": {"semiconductor": "ZnSe", "face": "(110)", "contact": "Tm"}, "name": "Tm on ZnSe(110)", "semiconductor": "ZnSe", "semiconductor_face": "(110)", "contact": "Tm", "contact_structure": "hcp", "contact_space_group": "P6_3/mmc", "spin": "none, so any magnetic order is left out", "terminating_element": null, "segregated_element": null, "method": "Periodic cells of alternating semiconductor and contact, each with two interfaces and its own orientation of the contact, which takes the strain. The learned potential PET-MAD chose each cell's endings and arrangement. Our DFT code then relaxed all but the semiconductor's middle in r²SCAN (PAW, 480 eV). A barrier joins r²SCAN's Fermi level to the bulk's HSE06 band edges through the electrostatic potential in that middle, with spin–orbit coupling in the valence edge. It and the interface energy are means of the cell's two interfaces. The interface energy is against the bulk semiconductor and the strained contact, whose strain energy is the learned potential's, at the chemical potentials given, which are in the middle of any range that is left free, and against the pure element for any added atoms. That with no reservoir has each cell at the potentials that favour it least, of those that the two crystals allow. A relaxation has settled once its forces are under 0.12 eV/Å and the next step promises under 0.03 eV, or once they are under 0.35 eV/Å and two steps have gained under 0.03 eV.", "check_against_measurements": {"summary": "The calculated electron barriers were compared with 84 published values, for cleanly laid metals and a few silicides on 16 semiconductors, and their difference between two semiconductors under one contact was 0.42 eV off (root mean square), or 0.38 eV without two partly finished cases. Diamond, SiC, GaN and ZnO were then set aside, as their barriers had been 0.6 to 1.2 eV off in separate checks of changing the contact, and on the other eleven it was 0.30 eV off, against 0.58 eV for predicting none, with barriers that were 0.16 eV too low on average, and nearly 0.4 eV on ZnS, ZnTe and CdTe. The difference between two contacts on one III–V crystal was worse than predicting none, and so was that between two nitrides or other such compounds on Si or Ge. On Ge, counting a later comparison, six of the seven contacts that were calculated under 0.35 eV measure 0.49 to 0.60. The ordered alloys, InAs, GaSb, AlSb, AlP, BP, BAs, BeTe, CdSe, the polar faces of CdS, compound contacts on any of these but Si and Ge, hole barriers, interface energies and the effect of changing the face are unchecked.", "properties": {"electron barrier": {"bar": "missed, with an error in a change of 0.42 eV, against a bar of 0.40 and 1.50 for predicting no change, once two partly finished cases are counted", "least_change_taken_as_resolved": "0.45 eV"}}, "failed": {"a barrier's change between two contacts on one III–V crystal": "an error in a change of 0.22 eV, against a bar of 0.40 and 0.17 for predicting no change", "a barrier's change between two nitrides or other such compounds on Si or Ge": "an error in a change of 0.36 eV, against a bar of 0.40 and 0.26 for predicting no change"}}, "known_limit": "Where our DFT code holds a lanthanide's 4f shell in the core, it uses pslibrary's PAW files with an added f projector. That projector was set by agreement with VASP, so a repeat in VASP isn't wholly independent.", "notes": ["the 4f electrons of Tm are held in the core, as for a trivalent atom", "every interface is clean and at 0 K; the search lets the outer 3 to 4 Å of each crystal mix, which for a reactive metal can take up most or all of the contact, as that may be only 11 Å thick", "the search is short and can miss the lowest arrangement, and the barriers have no image lowering or band bending", "the k-mesh is shifted to leave out the zone's centre, so states at a band's very edge aren't sampled; a negative barrier means that the Fermi level lies in the band, and its size is rough", "VASP supplied the band edges' small steps from the k-mesh to the true extrema, and the spin–orbit shift", "the learned potential was given Y in place of Tm"], "caution": "Some of these results are doubtful; see the notes after them.", "electron_barrier_eV": 0.1, "hole_barrier_eV": 2.19, "hse06_band_gap_eV": 2.29, "interface_energy_J_per_m2": -3.63, "interface_energy_with_no_reservoir_J_per_m2": -2.58, "values_are": "means over the cells", "cells_without_a_result": 0, "barrier_standard_error_eV": 0.15, "barrier_standard_error_is": "from the difference between a cell's two interfaces", "chemical_potentials_against_the_elements_eV": {"Zn": -0.85, "Se": -0.85, "Tm": 0.0}, "cells": [{"contact_face": "(10-11)", "contact_strains_percent": [6.3, -4.8], "area_angstrom2": 45.4, "formula": "Se31Tm17Zn24", "electron_barrier_eV": 0.1, "hole_barrier_eV": 2.19, "interface_energy_J_per_m2": -3.63, "rough_electron_barriers_at_the_semiconductors_upper_and_lower_faces_from_the_field_in_its_middle_eV": [0.26, -0.05], "depth_of_the_deepest_atom_whose_bonding_differs_from_the_bulks_angstrom": 4.1, "k_mesh": [4, 4, 1], "largest_force_eV_per_angstrom": 0.068, "relaxation_settled": true, "thickest_mixed_layer_angstrom": 5.8, "contact_atoms": 17, "contact_atoms_over_3.6_angstrom_from_the_semiconductors": 0, "structure_from_the_learned_potential": {"lattice_angstrom": [[4.007, 5.667, 0.0], [-4.007, 5.667, 0.0], [0.037, -1.234, 38.687]], "species": ["Tm", "Tm", "Tm", "Tm", "Se", "Se", "Se", "Tm", "Tm", "Tm", "Se", "Se", "Zn", "Se", "Se", "Zn", "Zn", "Zn", "Zn", "Se", "Se", "Se", "Se", "Zn", "Zn", "Se", "Se", "Zn", "Zn", "Se", "Se", "Zn", "Zn", "Se", "Se", "Zn", "Zn", "Se", "Se", "Zn", "Zn", "Se", "Se", "Zn", "Zn", "Se", "Se", "Zn", "Zn", "Se", "Zn", "Zn", "Se", "Zn", "Se", "Se", "Tm", "Zn", "Tm", "Tm", "Se", "Se", "Se", "Tm", "Tm", "Tm", "Se", "Zn", "Tm", "Tm", "Tm", "Tm"], "cartesian_positions_angstrom": [[1.472, 10.83, -17.738], [-0.465, 7.924, -17.475], [2.796, 7.278, -17.181], [0.747, 4.391, -17.392], [1.233, 1.937, -15.664], [-2.611, 3.608, -15.307], [1.134, 6.043, -15.146], [-1.419, 9.562, -14.104], [-1.44, 5.757, -13.91], [2.19, 7.667, -12.949], [0.083, 11.212, -12.45], [0.089, 4.051, -12.202], [-0.767, 7.835, -11.826], [1.844, 7.172, -10.122], [-1.871, 7.02, -9.841], [0.05, 5.437, -10.03], [3.967, 5.905, -9.98], [1.96, 8.509, -7.998], [-1.926, 8.534, -7.925], [0.006, 10.004, -8.098], [0.021, 4.16, -8.007], [-2.004, 7.084, -6.011], [2.004, 7.084, -6.011], [0.0, 0.0, -6.011], [0.0, 5.667, -6.011], [0.0, 9.918, -4.007], [0.0, 4.25, -4.007], [-2.004, 8.501, -4.007], [-2.004, 2.834, -4.007], [-2.004, 7.084, -2.004], [2.004, 7.084, -2.004], [0.0, 0.0, -2.004], [0.0, 5.667, -2.004], [0.0, 9.918, 0.0], [0.0, 4.25, 0.0], [-2.004, 8.501, 0.0], [-2.004, 2.834, 0.0], [-2.004, 7.084, 2.004], [2.004, 7.084, 2.004], [0.0, 0.0, 2.004], [0.0, 5.667, 2.004], [0.0, 9.918, 4.007], [0.0, 4.25, 4.007], [2.004, 2.834, 4.007], [-2.004, 2.834, 4.007], [-2.004, 7.084, 6.011], [2.004, 7.084, 6.011], [0.0, 0.0, 6.011], [0.0, 5.667, 6.011], [-0.014, 4.123, 7.878], [-1.916, 8.491, 7.967], [1.89, 8.58, 7.901], [-0.031, 10.053, 8.198], [0.48, 4.228, 10.215], [-2.072, 7.34, 10.198], [1.86, 7.199, 9.941], [-0.1, 11.199, 10.976], [-1.338, 2.834, 11.834], [0.051, 6.44, 11.998], [1.304, 3.214, 12.715], [-0.021, 9.041, 13.222], [-2.379, 6.224, 13.441], [0.692, 5.341, 14.639], [-1.621, 3.705, 14.617], [3.379, 5.703, 14.958], [-0.919, 7.459, 15.672], [0.154, 2.342, 16.388], [0.919, 9.831, 16.942], [-0.271, 4.578, 18.139], [1.772, 7.32, 18.287], [-2.925, 6.544, 18.605], [-1.016, 9.346, 18.902]]}, "structure_relaxed_in_r2scan": {"lattice_angstrom": [[4.007, 5.667, 0.0], [-4.007, 5.667, 0.0], [-0.127, -1.039, 38.01]], "species": ["Tm", "Tm", "Tm", "Tm", "Se", "Se", "Se", "Tm", "Tm", "Tm", "Se", "Se", "Zn", "Se", "Se", "Zn", "Zn", "Zn", "Zn", "Se", "Se", "Se", "Se", "Zn", "Zn", "Se", "Se", "Zn", "Zn", "Se", "Se", "Zn", "Zn", "Se", "Se", "Zn", "Zn", "Se", "Se", "Zn", "Zn", "Se", "Se", "Zn", "Zn", "Se", "Se", "Zn", "Zn", "Se", "Zn", "Zn", "Se", "Zn", "Se", "Se", "Tm", "Zn", "Tm", "Tm", "Se", "Se", "Se", "Tm", "Tm", "Tm", "Se", "Zn", "Tm", "Tm", "Tm", "Tm"], "cartesian_positions_angstrom": [[1.584, 10.673, -17.549], [-0.365, 7.787, -17.432], [2.944, 7.188, -16.922], [0.792, 4.422, -17.2], [1.398, 2.073, -15.556], [-2.452, 3.512, -15.146], [1.259, 6.022, -14.956], [-1.032, 9.658, -14.262], [-1.334, 5.764, -14.045], [2.231, 7.686, -12.782], [0.185, 11.384, -12.502], [-0.02, 4.103, -12.128], [-1.134, 7.904, -11.95], [1.808, 7.104, -10.06], [-1.907, 7.058, -9.807], [-0.054, 5.423, -10.042], [3.966, 5.932, -10.036], [1.935, 8.506, -8.022], [-1.939, 8.566, -7.928], [-0.002, 10.019, -8.095], [-0.012, 4.172, -7.969], [-2.004, 7.084, -6.011], [2.004, 7.084, -6.011], [0.0, 0.0, -6.011], [0.0, 5.667, -6.011], [0.0, 9.918, -4.007], [0.0, 4.25, -4.007], [-2.004, 8.501, -4.007], [-2.004, 2.834, -4.007], [-2.004, 7.084, -2.004], [2.004, 7.084, -2.004], [0.0, 0.0, -2.004], [0.0, 5.667, -2.004], [0.0, 9.918, 0.0], [0.0, 4.25, 0.0], [-2.004, 8.501, 0.0], [-2.004, 2.834, 0.0], [-2.004, 7.084, 2.004], [2.004, 7.084, 2.004], [0.0, 0.0, 2.004], [0.0, 5.667, 2.004], [0.0, 9.918, 4.007], [0.0, 4.25, 4.007], [2.004, 2.834, 4.007], [-2.004, 2.834, 4.007], [-2.004, 7.084, 6.011], [2.004, 7.084, 6.011], [0.0, 0.0, 6.011], [0.0, 5.667, 6.011], [-0.022, 4.202, 7.93], [-1.955, 8.515, 7.954], [1.902, 8.616, 7.909], [-0.054, 10.056, 8.181], [0.767, 4.169, 10.245], [-2.185, 7.279, 10.137], [1.816, 7.169, 9.859], [-0.23, 11.206, 10.97], [-1.292, 2.901, 11.657], [-0.022, 6.389, 11.787], [1.266, 3.09, 12.707], [-0.033, 8.975, 13.052], [-2.406, 6.133, 13.327], [0.745, 5.333, 14.262], [-1.591, 3.692, 14.418], [3.35, 5.753, 14.961], [-0.703, 7.362, 15.485], [0.434, 2.485, 16.044], [0.974, 9.811, 16.721], [-0.317, 4.612, 17.811], [1.798, 7.332, 18.002], [-2.968, 6.546, 18.266], [-1.094, 9.478, 18.444]]}}], "notes_on_the_results": {"notes": ["in cell 1 the two interfaces together are rich in the semiconductor's anions, as the search could choose among a face's endings and add atoms; a real contact with fewer to draw on could have another barrier", "in cell 1 none of the contact's atoms is clear of the semiconductor's, so the Fermi level is the reacted layer's, which needn't be a metal", "at electron barriers under 0.22 eV the Fermi level is inside r²SCAN's own conduction band, whose electrons may hold the barrier up", "in its cell the two crystals have mixed, so the interface isn't abrupt: the barrier there is that of the mixed layer found, and not of the contact's own crystal and face, and the interface energy includes the heat of that reaction, as far as this thin cell and short search let it go", "the search could add or remove atoms at the chemical potentials given, as if from a reservoir, and the interface energy includes what that gained; had the two crystals been their only source, with pure elements left over, the same cells would give −2.58 J/m², or less if those elements reacted in turn", "the learned potential has this contact's own cell up to 4% from r²SCAN's, so its choice of cells, and the strain energy that the interface energy rests on, are less sure", "the calculated gap is 0.2 to 0.4 eV narrower than the measured one"]}, "run_times": ["structure search with the learned potential PET-MAD, 3 runs (72 to 203 atoms): 392 to 907 s each on 16 vCPUs (AMD EPYC).", "r²SCAN relaxation in our DFT code (72 atoms): 230 s on 16 vCPUs (AMD EPYC).", "r²SCAN single point in our DFT code (72 atoms): 800 s on 16 vCPUs (AMD EPYC)."]}